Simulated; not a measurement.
{"material": "amorphous SiO₂/largely crystalline HfO₂ with an oxide layer of 75% Ce and 25% V", "family": "dipole layers between amorphous silica and largely crystalline hafnia", "design": {"dopant": "V", "codopant": "Ce", "share": 75}, "added_cations_1e14_per_cm2": {"Ce": 5.44, "V": 1.81}, "method": "Learned potentials made this structure. NEP89 quenched the two films, and PET-MAD relaxed them, and then, with every mass set to 25 u, melted the middle of the stack at 5000 K, held it at 3200 K for 4.5 ps, cooled it to 1400 K in 9 ps and then to 100 K, and relaxed it. r²SCAN at 500 eV (PAW, Γ point, dipole correction) then relaxed it for up to 12 steps, towards 0.12 eV/Å. Atoms tagged 0 stayed where the potentials put them, and those tagged 2 moved as one body. The undoped stacks' and crystalline oxides' values were calculated beforehand in the DFT code, with the same PAW files. A threshold shift is the vacuum step of a blank, which is the same stack with a layer of HfO₂, less this stack's.", "check_against_measurements": "This method missed its check: for six elements, differences between mean shifts were 0.32 V off, where 0.25 was allowed and predicting no change gives 0.44. That supports a large change's direction, and not its size. The other quantities are unchecked. No measured shift was compared for Ce. No measured shift was compared for V.", "limits": "There is no silicon channel, gate metal or fixed charge, and the layer was put at the interface by hand. The potentials have no explicit long-range electrostatics. PET-MAD's energies favour large dipoles more than r²SCAN's do, so it probably exaggerates differences between layers. The slab's free faces can set its gap. The melt's height is fixed by an assumed volume for each oxide, which the added thickness mostly repeats.", "note": "This is one small glass. Its step scatters from glass to glass by 0.6 to 1.2 V, depending on the layer, so only the mean of many is a prediction. A state's shares are as the DFT code divides it among the atoms, and another division would give other shares.", "zero_of_the_shifts": "The blank only adds HfO₂ to HfO₂, which should shift nothing, yet its vacuum step lies 0.26 ± 0.05 V from that of the stack with no layer, for an unknown cause. So the zero of these shifts is unsure by about that much, and those from the blank were mostly more negative than the measured ones.", "threshold_shift_of_all_cells_V": {"mean": -0.461, "standard_error": 0.061, "cells": 122, "mean_from_the_stack_with_no_layer": -0.198}, "r2SCAN": {"vacuum_step_hafnia_less_silica_eV": 0.356, "slab_gap_eV": 0.69, "highest_filled_state_shares": {"Si": 0.0, "O": 0.95, "Hf": 0.05, "Ce": 0.0, "V": 0.0}, "lowest_empty_state_shares": {"Si": 0.0, "O": 0.03, "Hf": 0.0, "Ce": 0.96, "V": 0.0}, "threshold_shift_V": -2.139, "largest_force_left_eV_per_angstrom": 0.861, "dopants": {"Ce": {"effective_coordination_number": 4.33, "oxygen_bond_angstrom": 2.176, "share_of_its_oxygens_on_Si": 0.36, "share_of_its_oxygens_on_Hf": 0.75}, "V": {"effective_coordination_number": 3.8, "oxygen_bond_angstrom": 1.735, "share_of_its_oxygens_on_Si": 0.33, "share_of_its_oxygens_on_Hf": 0.44}}, "Si_O_Si_bridges": 41, "oxygens_on_one_Si": 14, "O_O_bonds": 0}, "structure_from_the_learned_potentials": {"cell_angstrom": [10.5, 10.5, 30.0], "elements": "Si Si Si O O Si O Si O O O O O Si O Si O Si O O O Si O O Si O O O O O Si Si Si O Si Si O Si O O O O Si O Si O O O O O Si Si O O O Si Si O O O Si O O Si O O O O O O O O O O Hf O Hf Hf Hf O O Hf O O O O O O Hf Hf O Hf Hf O O Hf Hf O O Hf Hf Hf O O O Hf O Hf O Hf Hf O O O O O Hf O O Hf O O O O O O O O O O Hf O O O O O Hf O O Hf O O O Hf O O Ce O Ce O V Ce O O O O O O O Ce V O O Ce O O Ce O O", "tags": "0111111110000101010111011111001000110011111001111100000000010000100101112111222211211221122121221212212121112212111211221111212112112221212222211111111111111111111111111", "positions_angstrom": [[6.223, 4.49, 6.696], [6.257, 4.394, 9.863], [8.394, 2.433, 10.974], [4.485, 2.033, 12.804], [2.448, 5.42, 14.731], [0.982, 5.608, 11.1], [0.958, 4.729, 9.721], [6.658, 5.788, 14.69], [9.994, 5.615, 11.754], [4.187, 0.811, 6.045], [7.568, 8.087, 6.147], [6.368, 3.982, 8.224], [7.666, 4.291, 5.948], [2.216, 6.302, 13.441], [9.73, 7.758, 7.628], [4.973, 0.626, 13.538], [4.166, 2.169, 8.24], [8.12, 1.267, 13.912], [9.373, 4.705, 7.883], [10.33, 8.867, 11.272], [4.66, 9.805, 12.589], [3.785, 8.609, 11.979], [4.89, 8.663, 6.5], [6.258, 4.273, 15.215], [5.13, 3.855, 16.319], [6.284, 6.001, 10.213], [7.546, 6.52, 15.901], [5.691, 3.559, 17.789], [3.679, 10.112, 8.339], [10.27, 10.38, 7.356], [7.257, 10.228, 9.638], [9.988, 9.17, 8.37], [6.169, 7.696, 6.956], [6.127, 0.39, 8.521], [5.998, 7.628, 10.122], [4.116, 2.506, 11.316], [9.416, 6.224, 5.599], [9.2, 7.764, 6.094], [9.767, 2.827, 10.068], [2.555, 2.767, 11.07], [4.522, 7.815, 10.754], [7.634, 5.697, 13.363], [1.167, 8.484, 10.517], [8.571, 9.499, 9.047], [10.389, 3.931, 8.895], [6.694, 9.052, 10.651], [7.753, 1.065, 10.387], [7.514, 3.732, 10.62], [1.535, 6.96, 10.405], [8.794, 10.268, 14.164], [9.216, 4.729, 6.252], [3.746, 9.859, 6.719], [6.428, 7.874, 8.58], [5.076, 3.48, 6.09], [2.205, 9.547, 6.178], [0.645, 10.102, 6.023], [0.906, 2.618, 6.353], [0.977, 9.071, 8.99], [0.717, 1.18, 5.551], [4.978, 3.671, 10.582], [3.995, 2.358, 6.619], [5.842, 6.102, 6.658], [2.51, 2.918, 6.227], [4.596, 0.791, 9.002], [4.308, 1.027, 10.532], [0.59, 2.769, 7.973], [10.373, 3.712, 5.676], [2.409, 9.296, 11.265], [10.183, 8.895, 5.328], [3.949, 2.829, 15.851], [6.55, 0.896, 13.75], [2.118, 5.24, 12.175], [9.746, 4.79, 22.85], [0.536, 0.919, 12.081], [1.184, 4.981, 19.156], [4.226, 9.593, 17.478], [0.997, 0.655, 23.143], [6.246, 8.564, 24.24], [2.742, 3.317, 24.242], [6.246, 10.037, 22.851], [4.174, 5.195, 16.69], [9.881, 2.089, 20.591], [6.245, 2.065, 22.658], [1.063, 0.9, 21.051], [6.355, 8.879, 15.947], [4.494, 2.02, 24.615], [0.996, 2.025, 24.615], [4.368, 0.865, 21.026], [2.278, 4.078, 16.251], [9.746, 3.319, 24.243], [2.747, 10.04, 22.857], [9.734, 7.27, 20.498], [6.243, 3.316, 24.242], [6.561, 9.014, 19.504], [0.996, 7.273, 24.616], [9.749, 8.568, 24.244], [8.049, 10.371, 19.107], [2.746, 2.068, 22.657], [9.555, 1.327, 18.789], [4.495, 0.653, 23.142], [4.493, 5.902, 23.136], [8.247, 8.801, 15.717], [6.249, 7.314, 22.653], [9.243, 8.877, 19.59], [7.992, 2.021, 24.614], [2.757, 7.461, 20.563], [1.468, 10.176, 14.72], [4.824, 10.291, 19.32], [7.997, 7.27, 24.609], [0.995, 5.907, 23.14], [6.091, 7.157, 20.339], [0.992, 4.467, 24.669], [9.786, 5.841, 19.078], [9.193, 3.423, 17.365], [3.152, 1.016, 18.737], [4.494, 4.462, 24.664], [9.791, 1.598, 16.775], [1.023, 6.189, 21.017], [9.752, 2.07, 22.659], [2.746, 8.566, 24.242], [4.253, 8.686, 20.427], [4.204, 0.294, 14.891], [1.002, 3.358, 20.305], [2.64, 3.762, 18.274], [7.994, 4.463, 24.665], [7.953, 6.611, 21.024], [9.748, 10.04, 22.856], [8.196, 0.794, 20.983], [1.179, 2.304, 16.22], [6.245, 4.787, 22.85], [2.749, 2.06, 20.41], [2.79, 6.165, 19.04], [4.497, 7.268, 24.609], [2.744, 7.317, 22.656], [9.756, 7.319, 22.656], [0.734, 10.307, 17.36], [7.994, 5.902, 23.138], [8.42, 3.479, 20.586], [2.742, 4.79, 22.854], [7.995, 0.652, 23.143], [4.498, 9.71, 24.667], [7.994, 9.712, 24.668], [0.998, 9.716, 24.672], [4.478, 4.93, 18.867], [5.351, 6.687, 14.561], [0.829, 5.202, 17.121], [9.152, 5.383, 17.002], [4.242, 3.469, 20.348], [1.313, 1.224, 10.416], [6.302, 5.067, 19.829], [9.389, 6.176, 13.423], [2.837, 0.584, 16.486], [9.036, 7.794, 13.994], [8.643, 2.081, 15.175], [8.501, 10.357, 16.998], [4.373, 6.184, 21.02], [5.319, 6.875, 18.398], [9.817, 7.892, 16.856], [2.093, 8.15, 16.757], [0.305, 9.414, 13.394], [0.783, 8.615, 17.63], [9.868, 5.225, 14.651], [0.808, 7.12, 13.417], [4.729, 7.66, 16.454], [8.557, 2.133, 12.548], [3.266, 7.534, 13.065], [6.482, 2.934, 20.381], [6.353, 1.081, 18.987], [1.211, 8.229, 19.332]]}, "structure_after_r2SCAN": {"cell_angstrom": [10.5, 10.5, 30.0], "elements": "Si Si Si O O Si O Si O O O O O Si O Si O Si O O O Si O O Si O O O O O Si Si Si O Si Si O Si O O O O Si O Si O O O O O Si Si O O O Si Si O O O Si O O Si O O O O O O O O O O Hf O Hf Hf Hf O O Hf O O O O O O Hf Hf O Hf Hf O O Hf Hf O O Hf Hf Hf O O O Hf O Hf O Hf Hf O O O O O Hf O O Hf O O O O O O O O O O Hf O O O O O Hf O O Hf O O O Hf O O Ce O Ce O V Ce O O O O O O O Ce V O O Ce O O Ce O O", "tags": "0111111110000101010111011111001000110011111001111100000000010000100101112111222211211221122121221212212121112212111211221111212112112221212222211111111111111111111111111", "positions_angstrom": [[6.223, 4.49, 6.696], [6.189, 4.412, 9.843], [8.334, 2.452, 10.864], [4.572, 2.186, 12.752], [2.471, 5.579, 14.72], [0.772, 5.769, 11.189], [0.79, 4.904, 9.779], [6.653, 6.282, 14.802], [9.885, 5.593, 11.984], [4.187, 0.811, 6.045], [7.568, 8.087, 6.147], [6.368, 3.982, 8.224], [7.666, 4.291, 5.948], [2.23, 6.419, 13.406], [9.73, 7.758, 7.628], [5.156, 0.836, 13.524], [4.166, 2.169, 8.24], [8.319, 1.432, 13.812], [9.373, 4.705, 7.883], [10.746, 9.819, 11.481], [4.745, 9.929, 12.712], [3.92, 8.72, 12.036], [4.89, 8.663, 6.5], [6.191, 4.78, 15.281], [5.113, 4.453, 16.45], [6.361, 6.0, 10.185], [7.543, 6.977, 16.027], [5.789, 4.315, 17.9], [3.679, 10.112, 8.339], [10.27, 10.38, 7.356], [7.246, 10.226, 9.605], [9.988, 9.17, 8.37], [6.169, 7.696, 6.956], [6.127, 0.39, 8.521], [6.076, 7.622, 10.146], [4.124, 2.546, 11.263], [9.416, 6.224, 5.599], [9.2, 7.764, 6.094], [9.693, 2.896, 10.026], [2.537, 2.707, 11.093], [4.676, 7.772, 10.931], [7.62, 6.116, 13.482], [1.236, 8.843, 10.593], [8.571, 9.499, 9.047], [10.389, 3.931, 8.895], [6.757, 9.054, 10.656], [7.759, 1.06, 10.348], [7.372, 3.683, 10.669], [0.967, 7.289, 10.695], [8.99, 10.487, 14.203], [9.216, 4.729, 6.252], [3.746, 9.859, 6.719], [6.428, 7.874, 8.58], [5.076, 3.48, 6.09], [2.205, 9.547, 6.178], [0.645, 10.102, 6.023], [0.906, 2.618, 6.353], [0.977, 9.071, 8.99], [0.717, 1.18, 5.551], [4.86, 3.772, 10.511], [3.995, 2.358, 6.619], [5.842, 6.102, 6.658], [2.51, 2.918, 6.227], [4.596, 0.791, 9.002], [4.495, 1.12, 10.522], [0.59, 2.769, 7.973], [10.373, 3.712, 5.676], [2.699, 9.364, 11.126], [10.183, 8.895, 5.328], [3.964, 3.351, 16.089], [6.771, 1.083, 13.482], [2.071, 5.426, 12.095], [9.85, 5.714, 22.797], [1.019, 1.215, 13.288], [1.218, 5.759, 19.257], [4.173, 10.207, 17.525], [1.101, 1.58, 23.09], [6.35, 9.488, 24.187], [2.846, 4.241, 24.189], [6.35, 10.962, 22.798], [4.139, 5.787, 16.764], [10.0, 2.832, 20.51], [6.349, 2.989, 22.604], [1.202, 1.732, 20.968], [6.368, 9.405, 15.995], [4.598, 2.945, 24.562], [1.1, 2.95, 24.562], [4.464, 1.707, 20.944], [2.226, 4.601, 16.439], [9.85, 4.243, 24.189], [2.851, 10.964, 22.803], [9.862, 8.165, 20.497], [6.347, 4.24, 24.189], [6.656, 9.788, 19.427], [1.1, 8.198, 24.563], [9.853, 9.492, 24.191], [8.119, 11.152, 19.031], [2.85, 2.992, 22.604], [9.755, 1.988, 18.695], [4.599, 1.578, 23.089], [4.597, 6.826, 23.082], [8.248, 9.205, 15.788], [6.353, 8.238, 22.6], [9.37, 9.685, 19.433], [8.095, 2.945, 24.56], [2.87, 8.281, 20.524], [2.197, 10.055, 14.87], [4.882, 11.058, 19.293], [8.101, 8.195, 24.556], [1.099, 6.831, 23.086], [6.204, 7.978, 20.314], [1.096, 5.392, 24.616], [9.891, 6.747, 19.128], [8.893, 3.825, 17.128], [3.24, 1.766, 18.666], [4.598, 5.386, 24.61], [9.828, 2.099, 16.648], [1.131, 7.054, 20.997], [9.856, 2.994, 22.606], [2.85, 9.49, 24.189], [4.389, 9.487, 20.45], [4.55, 0.775, 14.976], [1.068, 4.196, 20.435], [2.71, 4.429, 18.489], [8.098, 5.387, 24.612], [8.069, 7.507, 20.976], [9.852, 10.964, 22.802], [8.271, 1.681, 20.897], [1.249, 2.846, 16.225], [6.349, 5.712, 22.797], [2.851, 2.917, 20.308], [2.825, 6.931, 19.016], [4.601, 8.193, 24.556], [2.848, 8.241, 22.602], [9.86, 8.244, 22.603], [0.746, 10.838, 17.04], [8.098, 6.826, 23.085], [8.62, 4.271, 19.983], [2.846, 5.714, 22.8], [8.099, 1.576, 23.089], [4.602, 10.635, 24.614], [8.098, 10.636, 24.615], [1.102, 10.64, 24.619], [4.54, 5.743, 18.948], [5.387, 7.222, 14.586], [0.632, 5.491, 17.312], [8.836, 5.743, 17.464], [4.426, 4.289, 20.409], [0.843, 1.593, 11.485], [6.462, 5.94, 19.731], [9.394, 6.387, 13.634], [2.989, 1.192, 16.461], [9.157, 8.074, 14.175], [8.839, 2.424, 14.923], [8.506, 10.95, 16.94], [4.474, 6.984, 20.94], [5.326, 7.66, 18.361], [9.784, 8.446, 16.918], [1.926, 8.484, 16.924], [0.651, 9.423, 13.962], [0.706, 9.218, 17.701], [9.734, 5.494, 14.917], [0.791, 7.191, 13.487], [4.654, 8.285, 16.435], [8.873, 2.099, 12.339], [3.214, 7.7, 13.086], [6.608, 3.694, 20.268], [6.422, 1.841, 18.886], [1.295, 9.085, 19.409]]}, "run_times": ["melt and quench of 2 cells with the learned potential PET-MAD, 64 runs (169 atoms): 2,076 to 7,426 s each on 4 vCPUs (AMD EPYC, Intel Xeon).", "r²SCAN relaxation, 126 runs (169 atoms): 527 to 4,284 s each on 16 vCPUs (AMD EPYC, Intel Xeon).", "HSE06 single point, 4 runs (169 atoms): 1,064 to 1,341 s each on 16 vCPUs (AMD EPYC, Intel Xeon).", "r²SCAN relaxation, with no result as it passed its time limit: 21,604 s on 16 vCPUs (Intel Xeon)."]}